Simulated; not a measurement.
{"formula": "ZnNiF4", "space_group": "Cmmm", "property": "lattice thermal conductivity", "of": {"temperature_K": 300}, "method": {"name": "the phonons' Boltzmann equation with three-phonon, four-phonon and isotope scattering but none by spins, and wave-like tunnelling between branches, on forces from r²SCAN+U", "program": "The DFT code, phono3py 4.13 and FourPhonon 1.3, with our own scripts for the force constants", "known_error": "In our test of r²SCAN near 300 K on 44 crystals that are bonded in three dimensions, it lay typically 13% above single crystals' measured values and 50% above polycrystals', and one in ten was off by a factor of 2. None of those was a metal or a magnet, or held hydrogen."}, "notes": ["The conductivity is a mean over directions, for the perfect lattice as it is at 0 K, whether or not that survives to this temperature.", "The force constants were fitted to the forces in 76 randomly displaced supercells, with Born charges found by perturbation theory with PBEsol+U, on the crystal as relaxed in that, with a U of 6.2 eV on Ni.", "The strongest bonds set the cubic forces' share, which says little of a loosely held atom.", "The carriers' medians are weighted by the heat that each mode carries, and that of the free path needn't be the product of the other two. These medians follow whichever modes still carry the heat, so more scattering can raise them.", "Branches are counted from the lowest at each wavevector.", "The phonons' mesh has 2,142 wavevectors, and a listed mode's share of the heat is that of all its equivalent wavevectors together. The modes nearest Γ also stand for the longer waves that the mesh misses, so their shares, and those of the lowest frequencies, depend on the mesh.", "Tunnelling between branches is in the conductivity, and is left out of the shares of the heat and of the medians.", "The crystal is taken as perfectly ordered, and any mixing of its elements on one kind of site, as in a solid solution, would usually lower the conductivity, and greatly if their masses differ widely.", "An element's sites are numbered in the order in which the structure lists them.", "The heat capacity and the diffusivity too are the vibrations' alone.", "Wavevectors q are in the reciprocal axes of the conventional cell.", "The remaining notes are on the crystal's structure and ground state.", "In our tests on five chlorides and bromides, the gap in r²SCAN with a U was up to 1.5 eV too narrow. We have tested no fluoride, whose gap may be several eV too narrow.", "r²SCAN+U can choose the wrong magnetic order, or give one to a crystal that really has none."], "structure": {"cell": {"a": 6.63, "b": 6.62, "c": 3.101}, "sites": [["Zn", "2a", 0, 0, 0], ["Ni", "2c", 0.5, 0, 0.5], ["F", "4g", 0.3048, 0, 0], ["F", "4j", 0, 0.1981, 0.5]], "relaxed_in": "r²SCAN+U (U = 2.4 eV on Ni)", "starting_structure": "a calculated one from the Open Quantum Materials Database"}, "values": {"conductivity_W_per_m_K": 11, "conductivity_by_axis_W_per_m_K": {"a": 8.5, "b": 9.2, "c": 14}, "isotopically_pure_conductivity_W_per_m_K": 11, "conductivity_in_100_nm_grains_W_per_m_K": 8.2, "conductivity_by_axis_within_one_100_nm_grain_W_per_m_K": {"a": 6.6, "b": 6.9, "c": 11}, "frequency_below_which_heat_is_carried_in_100_nm_grains_cm-1": {"50%": 111, "90%": 234}, "percent_of_heat_by_the_lowest_three_branches_in_100_nm_grains": 55, "lattice_thermal_diffusivity_mm2_per_s": 3.4, "isochoric_heat_capacity_MJ_per_m3_K": 3.11, "heat_carriers": {"median_free_path_nm": 16, "median_speed_km_per_s": 2.8, "median_lifetime_ps": 5.0, "percent_of_heat_capacity_that_carries_half_the_heat": 3.4}, "frequency_below_which_heat_is_carried_cm-1": {"50%": 96, "90%": 216}, "percent_of_heat_by_frequency_cm-1": {"0 to 50": 23, "50 to 100": 31, "100 to 150": 21, "150 to 200": 12, "200 to 250": 7, "250 to 300": 3, "over 300": 4}, "percent_of_heat_by_branch": {"1": 26, "2": 25, "3": 12, "4": 13, "5": 5, "6": 3, "7 to 18": 16}, "modes_that_carry_the_most_heat": [{"branch": 3, "at": "q = (0, 0, 1/17)", "equivalent_wavevectors": 2, "frequency_cm-1": 42, "speed_km_per_s": 6.6, "lifetime_ps": 40, "percent_of_heat": 1.8}, {"branch": 1, "at": "q = (1/7, 1/9, 1/17)", "equivalent_wavevectors": 8, "frequency_cm-1": 31, "speed_km_per_s": 2.8, "lifetime_ps": 51, "percent_of_heat": 1.3}, {"branch": 2, "at": "q = (0, 1/9, 1/17)", "equivalent_wavevectors": 4, "frequency_cm-1": 30, "speed_km_per_s": 3.5, "lifetime_ps": 59, "percent_of_heat": 1.2}, {"branch": 2, "at": "q = (0, 1/9, 0)", "equivalent_wavevectors": 2, "frequency_cm-1": 16, "speed_km_per_s": 2.9, "lifetime_ps": 160, "percent_of_heat": 1.1}, {"branch": 1, "at": "q = (0, 0, 1/17)", "equivalent_wavevectors": 2, "frequency_cm-1": 18, "speed_km_per_s": 2.9, "lifetime_ps": 110, "percent_of_heat": 0.9}, {"branch": 2, "at": "q = (1/7, 0, 0)", "equivalent_wavevectors": 2, "frequency_cm-1": 21, "speed_km_per_s": 2.9, "lifetime_ps": 93, "percent_of_heat": 0.9}, {"branch": 2, "at": "q = (0, 0, 1/17)", "equivalent_wavevectors": 2, "frequency_cm-1": 19, "speed_km_per_s": 3.0, "lifetime_ps": 100, "percent_of_heat": 0.9}, {"branch": 3, "at": "q = (0, 1/9, 1/17)", "equivalent_wavevectors": 4, "frequency_cm-1": 54, "speed_km_per_s": 6.2, "lifetime_ps": 14, "percent_of_heat": 0.9}], "heat_capacity_weighted_anharmonic_linewidth_percent_of_frequency": 2.1, "cubic_forces_at_classical_thermal_displacements_percent_of_harmonic": 21, "four_phonon_percent_of_heat_carrying_phonons_scattering": 11, "tunnelling_percent_of_conductivity": 3}, "ground_state": {"method": "r²SCAN+U", "program": "dft", "energy_above_hull_meV_per_atom": 2, "magnetic_order": "antiferromagnetic"}, "notes_on_the_results": {"notes": ["The forces are those of the antiferromagnetic state that was calculated, at 0 K. Its spins then have less symmetry than the crystal, so the fit averages the force constants over their domains, and misses the harmonic forces by 0.7%. Heat that the spins carry is left out, and so is their scattering of phonons. That scattering would lower the lattice's part, above all where the spins are disordered. In our test at 300 K, MnF₂, MnO and MnTe, and NiO and Fe₂O₃ with a U, came out at 0.7 to 1.4 times their measured conductivities, but Cr₂O₃ at 3.4 times.", "The conductivity would be 13% higher without four-phonon scattering, and 1% lower in the relaxation-time approximation.", "Our own correction for the longest sound waves, which phono3py's mesh samples poorly, gives 7% of the conductivity.", "The grains' walls are taken to scatter every phonon. The conductivity in grains includes 0.32 W/(m K) of tunnelling, which was calculated again with the walls' scattering added to the modes' widths. The values by axis within one grain include tunnelling.", "Tunnelling isn't calculated again for the mean values without four-phonon scattering and with one isotope of each element, but is held at 0.32 W/(m K).", "By the fitted force constants, the lowest optical mode at Γ is 59 cm⁻¹, with 100% of its kinetic energy on F (51% on F2 and 49% on F1); and the lowest mode of the waves that double the cell, at q = (1, 0, 1/2), is 75 cm⁻¹, moving the atoms mostly along b, with 60% of its kinetic energy on Zn and 40% on F (25% on F1 and 14% on F2). A mode can be low because its atoms are heavy, so these shares needn't show which atom is held most loosely.", "A separate calculation of its harmonic spectrum, by frozen waves, found no imaginary mode at its own wavevectors."]}, "run_times": {"this_property": ["Drawing of randomly displaced supercells: 1 s on 4 vCPUs (AMD EPYC).", "r²SCAN+U single point, 72 runs (spin-polarised): from 9 s (60 atoms, 4 k-points) to 29 s (60 atoms, 12 k-points) on 16 vCPUs (AMD EPYC), summing to 20 min.", "r²SCAN+U single point, 8 runs (spin-polarised): from 23 s (48 atoms, 4 k-points) to 33 s (36 atoms, 9 k-points) on 4 vCPUs (AMD EPYC), summing to 3.5 min.", "PBEsol+U single point, 2 runs (12 atoms, spin-polarised): 7 s (64 k-points) and 16 s (256 k-points) on 4 vCPUs (AMD EPYC).", "PBEsol+U relaxation (12 atoms, 64 k-points, spin-polarised, 6 steps): 14 s on 4 vCPUs (AMD EPYC).", "PBEsol+U single point with band energies (12 atoms, 256 k-points, bands at 133 k-points, spin-polarised): 14 s on 16 vCPUs (AMD EPYC).", "PBEsol+U single point with band energies (12 atoms, 256 k-points, bands at 5 k-points, spin-polarised): 11 s on 4 vCPUs (AMD EPYC).", "PBEsol+U DFPT permittivity and Born charges with their ground state (12 atoms, 64 k-points, further k-points of its own for the field's response, spin-polarised): 17 s on 16 vCPUs (AMD EPYC).", "phono3py and FourPhonon, phonon Boltzmann transport with three-phonon scattering and randomly sampled four-phonon processes, after a fit of force constants to given forces (6 atoms, 2,142 three-phonon q-points): 5.7 min on 16 vCPUs (Intel Xeon).", "Together these used 7.2 vCPU-hours."]}}